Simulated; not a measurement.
{"material": "amorphous Hf₀.₈Be₀.₂O₁.₁N₀.₄₇ on Si", "family": "amorphous insulators on silicon, germanium and other cubic channels", "design": {"channel": "Si", "host": "Hf", "guest": "Be", "share": 0.2, "nitrogen": 0.3}, "what": "one periodic stack of amorphous Hf₀.₈Be₀.₂O₁.₁N₀.₄₇ and Si(001), with two interfaces", "formula": "Be9Hf37N26O60Si88", "method": "A stack is periodic, with two abrupt interfaces on Si(001), and has no native oxide, interlayer, hydrogen or fixed charge. The insulator has just enough extra anions to take the electrons of the faces' cut bonds. The insulator was melted and quenched between the faces by the learned potential PET-MAD, with every mass set to 25 u, under restraints that keep the channel whole, its back bonds free of anions, the anions apart and the film unpolarised. Then r²SCAN relaxed it for up to about eight steps at one k-point, with the channel's inner planes held, and lined up the two sides by the potentials at their atoms. The insulator's edges are medians over 6 cells of the glass alone, which PET-MAD quenched and r²SCAN relaxed. They are from PBE0 with 1/ε∞ of exact exchange, in one snapshot of PET-MAD's zero-point and 300 K vibrations. The channel's edges are HSE06's at r²SCAN's lattice, with the valence edge raised as spin–orbit coupling raises r²SCAN's. The code is our DFT code, but for the channel's lattice and spin–orbit shift and the glass's ε∞, which are VASP's.", "check_against_measurements": {"summary": "This method failed its check, against internal photoemission from one group on 12 channels and photoemission from seven groups on silicon. Between channels, a change in the insulator's conduction edge over the channel's valence edge was 0.68 eV off (root mean square), where 0.5 was allowed and predicting no change gives 0.70. A change of insulator was 0.69 eV off for electrons, against 0.64, and 0.87 for holes, against 0.92. Without silica, both were about twice as far off as predicting no change. Against internal photoemission, the conduction edges of insulators other than silica lay 0.5 eV too low on silicon, on average, and 0.5 eV too high on germanium. Barriers for holes were 0.7 eV too high on average, and Al₂O₃'s and HfO₂'s on silicon 0.9 to 2.3 eV too high. Nine of the alloy channels weren't compared, SiGe among them. The channel's gap, which the barrier for electrons subtracts, is unchecked, as are the density, the permittivity and the bonds.", "properties": {}}, "caveats": ["The potential feels no long-range field, and it sets where the ions near the interface end up, and so the interface's dipole. Melting eight pairs again in r²SCAN moved their mean barriers by up to 0.7 eV, and the standard errors leave that out.", "A stack has a gap if r²SCAN gives it over 0.3 eV at its one k-point. The others are averaged in, and the mean is unsound if they are the majority.", "By our own rule, a cell is partly crystallised if its cations' strongest Bragg peak is over half a perfect crystal's. Glassy ones have 0.15 to 0.4 of it, and some lie between.", "The hybrid's gaps of these glasses can miss those of real films by about 2 eV either way. Silica's is 9.9 eV against a measured 8.9 (Afanas'ev and Stesmans, 2000)."], "against_photoemission": "This very pair wasn't compared. In the check's HfO₂ on Si, the insulator's conduction edge over the channel's valence edge is 0.65 eV below the median of 3 series of measurements (whose values span 0.1 eV), and the barrier for holes is 1.12 eV above the median of 6 series of measurements (whose values span 0.6 eV). In the check's Hf₀.₉Si₀.₁O₂ on Si, the insulator's conduction edge over the channel's valence edge is 0.25 eV below one group's measured value, and the barrier for holes is 0.63 eV above one group's measured value. Nitrogen moves the valence edge, and this design may miss by another amount.", "this_stack": {"electron_barrier_ev": 1.312, "hole_barrier_ev": 1.868, "r2scan_gap_at_one_k_point_ev": 1.091}, "mean_of_all_stacks": {"electron_barrier_ev": 1.17, "hole_barrier_ev": 2.009, "percent_with_a_gap": 80.0}, "partly_crystallised": false, "strongest_bragg_peak_of_the_cations": 0.233, "mean_atom_of_the_channel_faces": {"bonds_to_insulator_anions": 2.0, "bonds_to_insulator_cations": 0.0, "bonds_along_the_face": 0.0, "share_with_under_four_bonds": 0.0}, "largest_force_left_ev_angstrom": 0.105, "quench_ps": 13.8, "structure_from_learned_potential": {"lattice_angstrom": [[10.88, 0.0, 0.0], [0.0, 10.88, 0.0], [0.0, 0.0, 29.39]], "sites_fractional": [["Si", 0.9757, 0.9839, 0.4598], ["Si", 0.2721, 0.2759, 0.4613], ["Si", 0.0153, 0.5424, 0.4639], ["Si", 0.2219, 0.7486, 0.4665], ["Si", 0.5118, 0.0309, 0.4668], ["Si", 0.721, 0.2409, 0.4662], ["Si", 0.4761, 0.4856, 0.459], ["Si", 0.7742, 0.7746, 0.4626], ["Si", 0.1181, 0.3828, 0.4213], ["Si", 0.3767, 0.131, 0.4154], ["Si", 0.1211, 0.8796, 0.4149], ["Si", 0.3681, 0.638, 0.4202], ["Si", 0.6235, 0.3791, 0.415], ["Si", 0.8678, 0.1345, 0.4195], ["Si", 0.6189, 0.88, 0.4219], ["Si", 0.8754, 0.635, 0.4135], ["Si", 0.9992, 0.2532, 0.3729], ["Si", 0.2514, 0.0027, 0.3705], ["Si", 0.0028, 0.7533, 0.3679], ["Si", 0.2485, 0.5032, 0.3726], ["Si", 0.5011, 0.2523, 0.3686], ["Si", 0.7474, 0.0014, 0.3725], ["Si", 0.5005, 0.7533, 0.3729], ["Si", 0.7516, 0.5022, 0.3698], ["Si", 0.125, 0.125, 0.3239], ["Si", 0.375, 0.375, 0.3239], ["Si", 0.125, 0.625, 0.3239], ["Si", 0.375, 0.875, 0.3239], ["Si", 0.625, 0.125, 0.3239], ["Si", 0.875, 0.375, 0.3239], ["Si", 0.625, 0.625, 0.3239], ["Si", 0.875, 0.875, 0.3239], ["Si", 0.0, 0.0, 0.2776], ["Si", 0.25, 0.25, 0.2776], ["Si", 0.0, 0.5, 0.2776], ["Si", 0.25, 0.75, 0.2776], ["Si", 0.5, 0.0, 0.2776], ["Si", 0.75, 0.25, 0.2776], ["Si", 0.5, 0.5, 0.2776], ["Si", 0.75, 0.75, 0.2776], ["Si", 0.125, 0.375, 0.2314], ["Si", 0.375, 0.125, 0.2314], ["Si", 0.125, 0.875, 0.2314], ["Si", 0.375, 0.625, 0.2314], ["Si", 0.625, 0.375, 0.2314], ["Si", 0.875, 0.125, 0.2314], ["Si", 0.625, 0.875, 0.2314], ["Si", 0.875, 0.625, 0.2314], ["Si", 0.0, 0.25, 0.1851], ["Si", 0.25, 0.0, 0.1851], ["Si", 0.0, 0.75, 0.1851], ["Si", 0.25, 0.5, 0.1851], ["Si", 0.5, 0.25, 0.1851], ["Si", 0.75, 0.0, 0.1851], ["Si", 0.5, 0.75, 0.1851], ["Si", 0.75, 0.5, 0.1851], ["Si", 0.125, 0.125, 0.1388], ["Si", 0.375, 0.375, 0.1388], ["Si", 0.125, 0.625, 0.1388], ["Si", 0.375, 0.875, 0.1388], ["Si", 0.625, 0.125, 0.1388], ["Si", 0.875, 0.375, 0.1388], ["Si", 0.625, 0.625, 0.1388], ["Si", 0.875, 0.875, 0.1388], ["Si", 0.0015, 0.9971, 0.0905], ["Si", 0.2539, 0.2489, 0.0906], ["Si", 0.005, 0.4917, 0.0942], ["Si", 0.255, 0.7467, 0.0907], ["Si", 0.4966, 0.9999, 0.0926], ["Si", 0.7532, 0.2463, 0.0909], ["Si", 0.4993, 0.4937, 0.0916], ["Si", 0.7559, 0.7461, 0.0929], ["Si", 0.1256, 0.3728, 0.045], ["Si", 0.3762, 0.1206, 0.0423], ["Si", 0.1283, 0.8684, 0.0438], ["Si", 0.3736, 0.6134, 0.0437], ["Si", 0.6218, 0.3656, 0.0448], ["Si", 0.874, 0.1184, 0.0424], ["Si", 0.6239, 0.8721, 0.0499], ["Si", 0.8805, 0.6104, 0.0487], ["Si", 0.0193, 0.2303, 0.9978], ["Si", 0.2349, 0.0111, 0.9954], ["Si", 0.0239, 0.7113, 0.0036], ["Si", 0.2243, 0.5148, 0.9951], ["Si", 0.5284, 0.2147, 0.996], ["Si", 0.7283, 0.0006, 0.9992], ["Si", 0.5307, 0.7192, 0.0054], ["Si", 0.735, 0.5081, 0.0028], ["O", 0.2675, 0.9934, 0.9411], ["N", 0.812, 0.4669, 0.8315], ["N", 0.0169, 0.8354, 0.6855], ["N", 0.1325, 0.6311, 0.9733], ["N", 0.4401, 0.013, 0.5172], ["N", 0.061, 0.7636, 0.5855], ["O", 0.0169, 0.337, 0.8453], ["Be", 0.4067, 0.6262, 0.6219], ["Hf", 0.6603, 0.8013, 0.9137], ["N", 0.6973, 0.1202, 0.6037], ["Hf", 0.4644, 0.5277, 0.8132], ["O", 0.3848, 0.7851, 0.7225], ["Be", 0.3332, 0.9248, 0.5351], ["O", 0.8704, 0.6675, 0.6406], ["O", 0.0551, 0.3663, 0.6735], ["N", 0.7481, 0.3192, 0.5148], ["Be", 0.9035, 0.8857, 0.9417], ["O", 0.5337, 0.6543, 0.6455], ["O", 0.9475, 0.7586, 0.9579], ["Hf", 0.3789, 0.6189, 0.9137], ["Hf", 0.2228, 0.4537, 0.7463], ["Be", 0.9728, 0.8182, 0.6305], ["Hf", 0.9347, 0.6236, 0.5739], ["Hf", 0.9901, 0.5442, 0.6756], ["O", 0.9343, 0.1087, 0.8651], ["O", 0.493, 0.677, 0.8631], ["O", 0.0865, 0.5194, 0.7966], ["Hf", 0.7323, 0.5265, 0.766], ["O", 0.2585, 0.8219, 0.5125], ["O", 0.7382, 0.6326, 0.8949], ["O", 0.5364, 0.5166, 0.5112], ["O", 0.1046, 0.303, 0.7564], ["N", 0.2051, 0.2577, 0.8832], ["O", 0.3729, 0.3851, 0.4754], ["Hf", 0.2142, 0.7796, 0.6888], ["Hf", 0.5926, 0.0844, 0.6601], ["Be", 0.9894, 0.4765, 0.8333], ["Hf", 0.0947, 0.1089, 0.9093], ["Hf", 0.3425, 0.942, 0.8754], ["N", 0.5785, 0.4214, 0.7635], ["O", 0.4992, 0.3074, 0.562], ["O", 0.0633, 0.1139, 0.6073], ["Hf", 0.0577, 0.686, 0.777], ["N", 0.2379, 0.9882, 0.6967], ["N", 0.2664, 0.9967, 0.5802], ["Hf", 0.8411, 0.8137, 0.7129], ["Hf", 0.4066, 0.3541, 0.6365], ["N", 0.8769, 0.9388, 0.7635], ["Hf", 0.0711, 0.3272, 0.6085], ["N", 0.5276, 0.361, 0.8516], ["N", 0.2682, 0.4469, 0.9454], ["O", 0.8766, 0.8783, 0.4765], ["O", 0.4732, 0.9445, 0.6674], ["Hf", 0.5856, 0.1238, 0.8833], ["Hf", 0.0804, 0.9544, 0.566], ["Be", 0.8537, 0.5752, 0.8712], ["O", 0.6996, 0.6696, 0.7067], ["N", 0.1327, 0.6097, 0.7123], ["N", 0.5435, 0.9321, 0.8819], ["O", 0.9175, 0.9329, 0.6051], ["Hf", 0.7145, 0.0609, 0.7505], ["N", 0.5402, 0.1357, 0.7276], ["N", 0.0022, 0.5638, 0.8828], ["O", 0.6399, 0.1331, 0.8163], ["Hf", 0.6946, 0.5414, 0.6516], ["O", 0.4125, 0.1359, 0.8693], ["Hf", 0.0759, 0.7275, 0.9046], ["N", 0.7527, 0.5126, 0.5828], ["O", 0.6055, 0.3795, 0.6415], ["O", 0.0295, 0.7873, 0.8365], ["Hf", 0.5023, 0.2621, 0.7855], ["O", 0.9991, 0.1238, 0.6908], ["Hf", 0.3759, 0.1607, 0.5535], ["O", 0.068, 0.0737, 0.7895], ["Hf", 0.2431, 0.0943, 0.6375], ["Hf", 0.4071, 0.9933, 0.7404], ["Hf", 0.8664, 0.0927, 0.6342], ["O", 0.4895, 0.243, 0.9433], ["O", 0.0075, 0.923, 0.9085], ["O", 0.7492, 0.6974, 0.5092], ["N", 0.0655, 0.5233, 0.6048], ["O", 0.8368, 0.2181, 0.7753], ["O", 0.3271, 0.5045, 0.8644], ["Hf", 0.0665, 0.9918, 0.7302], ["Hf", 0.8471, 0.2674, 0.8407], ["O", 0.1926, 0.0324, 0.8562], ["Hf", 0.6637, 0.4447, 0.8971], ["O", 0.2589, 0.768, 0.8946], ["O", 0.2779, 0.6909, 0.6298], ["O", 0.9337, 0.5234, 0.5118], ["O", 0.3838, 0.865, 0.8085], ["Hf", 0.7315, 0.5082, 0.5163], ["N", 0.7189, 0.934, 0.6815], ["N", 0.7639, 0.9197, 0.9512], ["O", 0.6224, 0.131, 0.476], ["O", 0.3313, 0.3568, 0.7915], ["O", 0.6285, 0.1059, 0.982], ["O", 0.1222, 0.6393, 0.4814], ["O", 0.4056, 0.5054, 0.5933], ["O", 0.1815, 0.8183, 0.7602], ["O", 0.2461, 0.2179, 0.5114], ["Hf", 0.7042, 0.294, 0.5837], ["O", 0.4308, 0.1598, 0.6317], ["O", 0.1161, 0.1078, 0.9844], ["O", 0.3238, 0.6097, 0.7785], ["N", 0.5866, 0.9025, 0.7573], ["O", 0.5101, 0.4933, 0.9292], ["O", 0.4967, 0.758, 0.952], ["O", 0.7652, 0.4417, 0.9554], ["Be", 0.3225, 0.7592, 0.7735], ["O", 0.8869, 0.6686, 0.7573], ["Hf", 0.1904, 0.2024, 0.8113], ["Hf", 0.9249, 0.9409, 0.833], ["Be", 0.1573, 0.6564, 0.6025], ["Hf", 0.0975, 0.4023, 0.9095], ["O", 0.7257, 0.2596, 0.8924], ["Hf", 0.5648, 0.8018, 0.6937], ["Hf", 0.9258, 0.2812, 0.7196], ["O", 0.8862, 0.2745, 0.608], ["O", 0.7749, 0.1678, 0.6928], ["O", 0.3311, 0.4105, 0.6929], ["O", 0.0404, 0.0249, 0.5072], ["O", 0.6125, 0.651, 0.7936], ["N", 0.249, 0.2761, 0.6076], ["O", 0.7585, 0.8597, 0.8494], ["Be", 0.4694, 0.4461, 0.5518], ["Hf", 0.5779, 0.8226, 0.8183], ["N", 0.8353, 0.4531, 0.7039], ["Hf", 0.3787, 0.335, 0.8973], ["O", 0.3388, 0.1241, 0.7812], ["N", 0.0027, 0.2726, 0.9429], ["O", 0.6512, 0.6333, 0.9944]]}, "structure_after_r2scan": {"lattice_angstrom": [[10.88, 0.0, 0.0], [0.0, 10.88, 0.0], [0.0, 0.0, 29.39]], "sites_fractional": [["Si", 0.9729, 0.9768, 0.461], ["Si", 0.276, 0.2747, 0.4619], ["Si", 0.0143, 0.5454, 0.4644], ["Si", 0.2224, 0.7491, 0.4651], ["Si", 0.5169, 0.0315, 0.4638], ["Si", 0.7235, 0.2434, 0.4667], ["Si", 0.4808, 0.485, 0.4602], ["Si", 0.7689, 0.7719, 0.4579], ["Si", 0.1178, 0.3816, 0.4234], ["Si", 0.3772, 0.1322, 0.4146], ["Si", 0.1208, 0.8809, 0.4147], ["Si", 0.3729, 0.639, 0.4211], ["Si", 0.6256, 0.3794, 0.4151], ["Si", 0.87, 0.1334, 0.4211], ["Si", 0.6209, 0.8834, 0.4184], ["Si", 0.8777, 0.6345, 0.412], ["Si", 0.9999, 0.2528, 0.3733], ["Si", 0.2519, 0.0033, 0.3701], ["Si", 0.0048, 0.7542, 0.3671], ["Si", 0.249, 0.5034, 0.3737], ["Si", 0.502, 0.2532, 0.3684], ["Si", 0.7508, 0.0042, 0.3716], ["Si", 0.5008, 0.7537, 0.3717], ["Si", 0.7523, 0.502, 0.3694], ["Si", 0.125, 0.125, 0.3239], ["Si", 0.375, 0.375, 0.3239], ["Si", 0.125, 0.625, 0.3239], ["Si", 0.375, 0.875, 0.3239], ["Si", 0.625, 0.125, 0.3239], ["Si", 0.875, 0.375, 0.3239], ["Si", 0.625, 0.625, 0.3239], ["Si", 0.875, 0.875, 0.3239], ["Si", 0.0, 0.0, 0.2776], ["Si", 0.25, 0.25, 0.2776], ["Si", 0.0, 0.5, 0.2776], ["Si", 0.25, 0.75, 0.2776], ["Si", 0.5, 0.0, 0.2776], ["Si", 0.75, 0.25, 0.2776], ["Si", 0.5, 0.5, 0.2776], ["Si", 0.75, 0.75, 0.2776], ["Si", 0.125, 0.375, 0.2314], ["Si", 0.375, 0.125, 0.2314], ["Si", 0.125, 0.875, 0.2314], ["Si", 0.375, 0.625, 0.2314], ["Si", 0.625, 0.375, 0.2314], ["Si", 0.875, 0.125, 0.2314], ["Si", 0.625, 0.875, 0.2314], ["Si", 0.875, 0.625, 0.2314], ["Si", 0.0, 0.25, 0.1851], ["Si", 0.25, 0.0, 0.1851], ["Si", 0.0, 0.75, 0.1851], ["Si", 0.25, 0.5, 0.1851], ["Si", 0.5, 0.25, 0.1851], ["Si", 0.75, 0.0, 0.1851], ["Si", 0.5, 0.75, 0.1851], ["Si", 0.75, 0.5, 0.1851], ["Si", 0.125, 0.125, 0.1388], ["Si", 0.375, 0.375, 0.1388], ["Si", 0.125, 0.625, 0.1388], ["Si", 0.375, 0.875, 0.1388], ["Si", 0.625, 0.125, 0.1388], ["Si", 0.875, 0.375, 0.1388], ["Si", 0.625, 0.625, 0.1388], ["Si", 0.875, 0.875, 0.1388], ["Si", 0.0015, 0.9972, 0.0904], ["Si", 0.2543, 0.2485, 0.0914], ["Si", 0.005, 0.4922, 0.0945], ["Si", 0.2539, 0.7468, 0.0907], ["Si", 0.4985, 0.9985, 0.0932], ["Si", 0.7527, 0.2471, 0.0915], ["Si", 0.4988, 0.4942, 0.0914], ["Si", 0.7553, 0.7463, 0.0932], ["Si", 0.1271, 0.3735, 0.0458], ["Si", 0.3772, 0.12, 0.0438], ["Si", 0.1239, 0.8647, 0.043], ["Si", 0.3728, 0.6144, 0.0427], ["Si", 0.6225, 0.3661, 0.0451], ["Si", 0.8744, 0.1218, 0.0426], ["Si", 0.6259, 0.8729, 0.0495], ["Si", 0.8782, 0.6098, 0.0494], ["Si", 0.02, 0.2345, 0.9983], ["Si", 0.233, 0.0118, 0.9986], ["Si", 0.0178, 0.7062, 0.0023], ["Si", 0.2225, 0.5124, 0.9947], ["Si", 0.53, 0.2133, 0.9978], ["Si", 0.7312, 0.0025, 0.9993], ["Si", 0.5329, 0.7201, 0.0052], ["Si", 0.7355, 0.508, 0.0028], ["O", 0.2696, 0.9958, 0.9444], ["N", 0.8118, 0.4575, 0.8318], ["N", 0.0273, 0.8332, 0.686], ["N", 0.1236, 0.6219, 0.9722], ["N", 0.4479, 0.0018, 0.5138], ["N", 0.0786, 0.7479, 0.5924], ["O", 0.0161, 0.327, 0.8439], ["Be", 0.4231, 0.6131, 0.6258], ["Hf", 0.6733, 0.7999, 0.9151], ["N", 0.7144, 0.1117, 0.6047], ["Hf", 0.448, 0.5274, 0.8134], ["O", 0.3888, 0.7799, 0.7285], ["Be", 0.3421, 0.9163, 0.5335], ["O", 0.8873, 0.6328, 0.6485], ["O", 0.0615, 0.377, 0.6845], ["N", 0.755, 0.3201, 0.5158], ["Be", 0.9112, 0.8865, 0.9431], ["O", 0.5471, 0.642, 0.6512], ["O", 0.9423, 0.7521, 0.9557], ["Hf", 0.3835, 0.6163, 0.9162], ["Hf", 0.211, 0.4111, 0.7365], ["Be", 0.9938, 0.8184, 0.6317], ["Hf", 0.9589, 0.6012, 0.582], ["Hf", 0.9804, 0.5548, 0.7015], ["O", 0.9368, 0.1045, 0.8681], ["O", 0.4903, 0.6725, 0.8637], ["O", 0.0533, 0.4803, 0.7788], ["Hf", 0.7215, 0.5173, 0.7677], ["O", 0.2514, 0.8218, 0.5128], ["O", 0.7478, 0.6293, 0.8929], ["O", 0.5409, 0.5083, 0.5123], ["O", 0.1137, 0.2566, 0.7551], ["N", 0.2083, 0.2563, 0.883], ["O", 0.3739, 0.3863, 0.4741], ["Hf", 0.2228, 0.7623, 0.6914], ["Hf", 0.6064, 0.0748, 0.6614], ["Be", 0.9798, 0.4572, 0.8251], ["Hf", 0.0992, 0.108, 0.9126], ["Hf", 0.3494, 0.9411, 0.8799], ["N", 0.569, 0.4205, 0.7632], ["O", 0.5067, 0.2981, 0.5627], ["O", 0.0784, 0.0855, 0.6093], ["Hf", 0.1038, 0.6598, 0.7905], ["N", 0.2508, 0.991, 0.7003], ["N", 0.2829, 0.986, 0.5789], ["Hf", 0.8529, 0.8122, 0.7159], ["Hf", 0.4234, 0.3384, 0.6353], ["N", 0.8751, 0.9361, 0.7655], ["Hf", 0.0867, 0.3271, 0.6183], ["N", 0.5237, 0.3656, 0.8511], ["N", 0.2695, 0.4465, 0.9453], ["O", 0.872, 0.8712, 0.4759], ["O", 0.4822, 0.936, 0.6716], ["Hf", 0.5909, 0.1171, 0.8884], ["Hf", 0.0979, 0.9349, 0.5649], ["Be", 0.8605, 0.5741, 0.8663], ["O", 0.7153, 0.6657, 0.7122], ["N", 0.1625, 0.5989, 0.7159], ["N", 0.5494, 0.9279, 0.8852], ["O", 0.9258, 0.9162, 0.603], ["Hf", 0.7169, 0.0562, 0.7545], ["N", 0.5476, 0.1322, 0.7293], ["N", 0.0184, 0.568, 0.8693], ["O", 0.6471, 0.1338, 0.8205], ["Hf", 0.7073, 0.5313, 0.6545], ["O", 0.4192, 0.1311, 0.874], ["Hf", 0.0802, 0.728, 0.9046], ["N", 0.7651, 0.5092, 0.586], ["O", 0.6228, 0.3656, 0.6421], ["O", 0.0427, 0.7918, 0.8377], ["Hf", 0.5009, 0.2605, 0.7872], ["O", 0.0043, 0.1158, 0.6908], ["Hf", 0.3902, 0.146, 0.5527], ["O", 0.0694, 0.0479, 0.7943], ["Hf", 0.2565, 0.0794, 0.6372], ["Hf", 0.4144, 0.992, 0.7424], ["Hf", 0.8841, 0.0762, 0.634], ["O", 0.4897, 0.2459, 0.9459], ["O", 0.0185, 0.9217, 0.9119], ["O", 0.7223, 0.6889, 0.5], ["N", 0.1022, 0.5032, 0.5996], ["O", 0.8424, 0.206, 0.7776], ["O", 0.3244, 0.5004, 0.8669], ["Hf", 0.081, 0.9854, 0.7307], ["Hf", 0.8447, 0.2566, 0.8431], ["O", 0.1985, 0.0306, 0.8598], ["Hf", 0.6676, 0.4462, 0.8967], ["O", 0.2616, 0.767, 0.8989], ["O", 0.2973, 0.679, 0.6335], ["O", 0.9351, 0.5355, 0.5135], ["O", 0.386, 0.8743, 0.8122], ["Hf", 0.7387, 0.5115, 0.5196], ["N", 0.7243, 0.923, 0.6834], ["N", 0.7719, 0.9247, 0.9513], ["O", 0.6218, 0.1356, 0.4764], ["O", 0.3282, 0.367, 0.7883], ["O", 0.6291, 0.1051, 0.9808], ["O", 0.1244, 0.6399, 0.4796], ["O", 0.422, 0.4959, 0.5955], ["O", 0.1767, 0.8185, 0.7613], ["O", 0.2615, 0.2117, 0.5117], ["Hf", 0.7241, 0.2864, 0.5856], ["O", 0.4472, 0.1444, 0.6295], ["O", 0.1152, 0.1095, 0.9872], ["O", 0.294, 0.6379, 0.7958], ["N", 0.591, 0.8995, 0.761], ["O", 0.515, 0.4924, 0.93], ["O", 0.5003, 0.7571, 0.9517], ["O", 0.7693, 0.4442, 0.9552], ["Be", 0.3177, 0.7752, 0.7787], ["O", 0.9296, 0.666, 0.7549], ["Hf", 0.1904, 0.1859, 0.8139], ["Hf", 0.9373, 0.9403, 0.8324], ["Be", 0.1807, 0.6386, 0.6048], ["Hf", 0.1032, 0.4024, 0.906], ["O", 0.7244, 0.2601, 0.895], ["Hf", 0.5722, 0.7934, 0.6986], ["Hf", 0.9202, 0.2669, 0.7206], ["O", 0.9062, 0.2648, 0.6118], ["O", 0.7805, 0.1562, 0.6942], ["O", 0.344, 0.3908, 0.6912], ["O", 0.04, 0.0112, 0.5088], ["O", 0.603, 0.6465, 0.7934], ["N", 0.2581, 0.2605, 0.6117], ["O", 0.7614, 0.8533, 0.8511], ["Be", 0.4789, 0.4367, 0.5528], ["Hf", 0.5799, 0.8173, 0.8213], ["N", 0.8251, 0.4379, 0.7104], ["Hf", 0.3815, 0.333, 0.8993], ["O", 0.3471, 0.1273, 0.7843], ["N", 0.0115, 0.2755, 0.9425], ["O", 0.6551, 0.6356, 0.9934]]}, "definitions": "The barrier for holes is the channel's valence edge less the insulator's, and that for electrons is the insulator's conduction edge less the channel's. By our own rule, the glass's valence edge passes over one filled level for every 20 anions, which in oxides usually puts it 0.2 to 0.7 eV under the highest, and with nitrogen can put it further. Its conduction edge passes over up to as many empty levels that are spread over fewer than ten atoms.", "run_times": ["r²SCAN and HSE06 on the channel's crystal in our DFT code (8 atoms): 26 s on 16 vCPUs (Intel Xeon).", "melt, quench and vibrations of the glass with PET-MAD, 6 runs (108 atoms): 1,067 to 4,446 s each on 4 vCPUs (AMD EPYC, Intel Xeon).", "r²SCAN relaxation of the glass in our DFT code, 6 runs (108 atoms): 284 to 1,120 s each on 16 vCPUs (AMD EPYC, Intel Xeon).", "levels of the glass in our DFT code, once with HSE06 and twice with dielectric-dependent PBE0, 6 runs (108 atoms): 566 to 834 s each on 16 vCPUs (AMD EPYC, Intel Xeon).", "melt and quench of the insulator on the channel with PET-MAD, 10 runs (220 atoms): 476 to 1,952 s each on 16 vCPUs (AMD EPYC, Intel Xeon).", "r²SCAN relaxation of the stack in our DFT code, 10 runs (220 atoms): 134 to 892 s each on 16 vCPUs (AMD EPYC, Intel Xeon)."]}